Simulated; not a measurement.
{"formula": "PuOF", "space_group": "P4/nmm", "property": "relaxed structure and formation energy", "method": {"name": "r²SCAN+U (U = 1 eV on Pu)", "program": "our DFT code", "known_error": "On 18 oxides and halides of Np and Pu in our tests, each left out of the fit of its elements' energies, it missed measured formation enthalpies by 0.04 eV per atom on average, but, partly against estimated enthalpies, it put some halides 0.05 to 0.27 too low."}, "notes": ["A learned potential took the relaxation's first steps, and DFT finished it. No distortion of lower symmetry was looked for, except any that an order of spins or orbitals brings, so the crystal may be unstable against one.", "The values with spin–orbit coupling rest on a further run, with no atom moved and the spins started along c. All the others leave it out.", "The hull is built from a list of measured and predicted phases of these elements, in the same method. Most of those were relaxed by a learned potential and then loosely by DFT, which in a few left the potential's cell as it was.", "The energies of the metals with a U, and of O₂, F₂ and Cl₂, each have a shift that is fitted to measured formation enthalpies.", "The density takes Pu's mass number as 244.", "The formation energy is relative to Pu's fitted energy, O₂'s fitted energy and F₂'s fitted energy.", "The moments on plutonium are the spins alone, without the orbital moment, which opposes the spin and is usually as large or larger. The real moments on plutonium, and their order, may be quite different, or they may vanish. With five 5f electrons plutonium's real moment is about 1 μB at most, and with six it is zero, so a larger spin here doesn't mean a larger real moment.", "Plutonium has no stable isotope, so this crystal is radioactive.", "The formation energy isn't corrected for spin–orbit coupling.", "In our tests on NpO₂ and PuO₂, the gap in r²SCAN+U was 0.9 to 1.4 eV too narrow (against the measured gaps in McCleskey et al., J. Appl. Phys. 113, 013515, 2013).", "r²SCAN+U can choose the wrong magnetic order, or give one to a crystal that really has none."], "caution": "Some of these results are doubtful; see the notes after them.", "structure": {"origin_choice": 2, "cell": {"a": 3.986, "c": 5.729}, "sites": [["Pu", "2c", 0.25, 0.25, 0.2157], ["O", "2a", 0.75, 0.25, 0], ["F", "2b", 0.75, 0.25, 0.5]], "relaxed_in": "r²SCAN+U (U = 1 eV on Pu)", "before_relaxation": {"source": "a calculated one from the Materials Project", "space_group": "P4/nmm", "origin_choice": 2, "cell": {"a": 3.967, "c": 5.68}, "sites": [["Pu", "2c", 0.25, 0.25, 0.2169], ["O", "2a", 0.75, 0.25, 0], ["F", "2b", 0.75, 0.25, 0.5]]}}, "values": {"formation_energy_eV_per_atom": -3.903, "energy_above_hull_meV_per_atom": 0, "band_gap_eV": 1.45, "gap_is_direct": false, "least_direct_gap_eV": 1.47, "density_g_per_cm3": 10.18, "volume_Å3_per_atom": 15.17, "magnetic_order": "antiferromagnetic", "kind_of_order_is_decided_in_this_method": true, "net_moment_μB_per_formula_unit": 0.0, "band_gap_with_spin_orbit_eV": 1.38, "dimensions_of_bonding": 3, "is_polar": false, "nearest_neighbours_Å": {"Pu–O": 2.35, "Pu–F": 2.57}, "neighbours": {"Pu": "4 O at 2.35 Å and 4 F at 2.57 Å [PuO₄F₄ cube]", "O": "4 Pu at 2.35 Å", "F": "4 Pu at 2.57 Å"}, "shortest_distances_of_other_pairs_Å": {"Pu–Pu": 3.75}, "lowest_mixture_of_other_formulas": [{"formula": "Pu2O3", "space_group": "Ia-3", "share_of_atoms": 0.556, "formation_energy_eV_per_atom": -3.512, "structure_is_from": "the Materials Project"}, {"formula": "PuF3", "space_group": "P6_3cm", "share_of_atoms": 0.444, "formation_energy_eV_per_atom": -4.229, "structure_is_by_analogy": true}], "energy_above_that_mixture_meV_per_atom": -72}, "measured": ["Measured on PuOF (tetragonal): density 9.76 g/cm³ (293 K).", "Measured on PuFO (fcc, Fm-3m): density 9.76 g/cm³."], "repeats": [{"of": "relaxation and ground state", "report": ["VASP relaxed PuOF again in r²SCAN+U, from our DFT code's structure and magnetic order, with VASP's own PAW files. Our DFT code's values are in brackets.", "It has space group P4/nmm, with a = 3.988 Å (3.986 Å), c = 5.727 Å (5.729 Å).", "Formation energy: −3.885 eV per atom (−3.903).", "Volume: 15.18 Å³ per atom (15.17).", "Gap: 1.41 eV (1.45).", "Largest site moment: 4.39 μB (4.41).", "VASP's U acts within its atomic spheres, on other orbitals than our DFT code's, so the codes differ more than they would without a U. VASP's fitted energies for Pu, O and F were matched to our DFT code's results, so the formation energies agree partly by construction.", "The repeat ended in the magnetic order that it was started in.", "VASP can't search for the lowest filling of the f orbitals, so it was started from the one that our DFT code found, and kept that. Started from free atoms instead, it finds the same filling."], "run_times": {"this_calculation": ["The learned potential PET-OMat, finite-difference Hessian to precondition DFT's relaxation (6 atoms): 7 s on 4 vCPUs (AMD EPYC)."]}}], "notes_on_the_results": {"notes": ["Another structure of this formula, one built by analogy with a form of CeOF, in space group R-3m, lies 8 meV per atom above the crystal.", "The relaxed crystal is itself among the listed phases, one from the Materials Project, and the Materials Project or the COD lists a sample in its space group.", "An order of the f orbitals strains the crystal by up to 1.6% and shifts atoms by up to 0.05 Å, which is averaged out in the structure that is given.", "Occupations of the f shells' natural orbitals, out of 1 for each spin, with U = 1 eV on Pu: Pu, majority 0.99 × 4, 0.98, 0.08, 0.04 and minority 0.06, 0.03 × 2, 0.02 × 4. These 5f orbitals are found without spin–orbit coupling, which would mix them, so the real states are combinations of them.", "The electrons with a U may settle in several states, and this is the lowest that a search found in this cell. The orbitals with a U have less symmetry than the starting structure, and the atoms were free to follow. An order of f orbitals can distort a crystal far more here than it really does.", "The band gap is indirect, from Z to X. The least direct gap lies at R."]}, "run_times": {"relaxation_and_ground_state": ["Our DFT code, r²SCAN+U single point, 20 runs (spin-polarised): from 14 s (6 atoms, 96 k-points) to 49 s (12 atoms, 50 k-points, light settings) on 4 vCPUs (AMD EPYC), summing to 9.7 min.", "Our DFT code, r²SCAN+U search for the lowest filling of the orbitals, 3 runs (6 atoms, spin-polarised, light settings): from 23 s (36 k-points) to 44 s (32 k-points) on 4 vCPUs (AMD EPYC), summing to 92 s.", "Our DFT code, r²SCAN+U relaxation, 4 runs (6 atoms, 96 k-points, spin-polarised): from 2.8 min (8 steps) to 5.4 min (17 steps) on 4 vCPUs (AMD EPYC), summing to 17 min.", "Our DFT code, r²SCAN+U relaxation, 2 runs (6 atoms, 420 k-points, spin-polarised): 66 s (2 steps) and 2.9 min (7 steps) on 16 vCPUs (AMD EPYC).", "Our DFT code, r²SCAN+U single point with band energies (6 atoms, 420 k-points, bands at 200 k-points, spin-polarised): 39 s on 16 vCPUs (AMD EPYC).", "Our DFT code, r²SCAN+U single point with band energies, 2 runs (6 atoms, spin-polarised): 19 s (72 k-points, bands at 14 k-points) and 83 s (420 k-points, bands at 35 k-points) on 4 vCPUs (AMD EPYC).", "Our DFT code, r²SCAN+U+SOC single point with band energies (6 atoms, 72 k-points, bands at 14 k-points): 51 s on 4 vCPUs (AMD EPYC).", "Together these used 3.3 vCPU-hours."]}}